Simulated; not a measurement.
{"formula": "TiAu2", "space_group": "I4/mmm", "property": "relaxed structure and ground state", "method": {"name": "r²SCAN+D4", "program": "dft", "in_general": "The crystal is relaxed with density functional theory in a plane-wave PAW code, using r²SCAN+D4, with spin. That is r²SCAN, a meta-GGA functional, with the D4 correction for dispersion forces. DFT starts from a learned potential's guess (PET-MAD or PET-OMat) where that lies near the starting structure, and from the starting structure too where the guess goes far. A few collinear magnetic orders are tried wherever a moment survives, and the relaxation keeps the starting symmetry unless such an order lowers it. All this is at 0 K, for perfectly ordered crystals, without zero-point energy, spin–orbit coupling or a Hubbard U. D4 adds an attraction between pairs of atoms, whose strength goes by their elements, their numbers of neighbours and their estimated charges, and a term for triples. For many elements the pairs' strength can change abruptly with the number of neighbours, which put steps of up to 40 meV per atom in the energies of their measured crystals as we scaled the cells. Such steps turned up with Be, Na, Mg, K, Ca, Cr, Mn, Fe, Co, Ni, Rb, Sr, Tc, Ru, Pd, In, Sn, Cs, Ba, Eu, Re, Os, Tl and Pb, though seldom with some of them. Smaller ones, of up to about 7 meV per atom, also turned up with some of the other elements, most often Mo and W."}, "structure": {"cell": {"a": 3.423, "c": 8.563}, "sites": [["Ti", "2a", 0, 0, 0], ["Au", "4e", 0, 0, 0.3356]], "relaxed_in": "r²SCAN+D4", "starting_structure": "a calculated one from the Materials Project", "before_relaxation": {"space_group": "I4/mmm", "cell": {"a": 3.437, "c": 8.579}, "sites": [["Ti", "2a", 0, 0, 0], ["Au", "4e", 0, 0, 0.3356]]}}, "values": {"volume_Å3_per_atom": 16.72, "density_g_per_cm3": 14.63, "formation_energy_eV_per_atom": -0.486, "band_gap_eV": 0.0, "magnetic_order": "antiferromagnetic", "net_spin_moment_μB_per_formula_unit": 0.0, "largest_atomic_spin_moment_μB": 0.63}, "notes_on_the_results": {"notes": ["Relaxed TiAu₂: space group I4/mmm, 3 atoms in the primitive cell, 16.72 Å³ per atom, 14.63 g/cm³", "Neighbours: Ti has 10 Au (8 at 2.80 and 2 at 2.87 Å) and 4 Ti at 3.42 Å. Au has 5 Ti (4 at 2.80 and 1 at 2.87 Å) and 5 Au (1 at 2.82 and 4 at 2.83 Å).", "Formation energy: −0.486 eV per atom, from ω-Ti (space group P6/mmm; r²SCAN+D4 puts this form 18 meV per atom lower than hcp Ti) and fcc Au (space group Fm-3m).", "Magnetism: antiferromagnetic, with no net moment. Spins are parallel out to 4.84 Å, and opposed in all of the Ti–Ti pairs at 4.92 Å and in none at 6.85 Å. The spins form alternating (001) layers, 4.3 Å apart. The moments within atomic spheres, whose radii are about 0.4 of each atom's shortest bond and so grow with it, are Ti ±0.63 μB.", "This is the lowest state found from six collinear starts. On the structure relaxed from parallel spins, rougher runs with fewer k-points give the states these energies in meV per Ti, by the share of Ti–Ti pairs that are opposed: this order (none at 3.42 Å and all at 4.92 Å), −18.3; parallel (0.5 μB on Ti), 0; half at 3.42 Å and half at 4.92 Å (0.5 μB on Ti), +15.9; half at 3.42 Å and 1/4 at 4.92 Å (0.5 μB on Ti), +20. With the full k-points, and relaxed only where that promised a gain, this state lies 17.8 meV per Ti below parallel spins. This order promised next to none, so its structure is the one to which the parallel start relaxed. The list leaves out the state without moments, which lies at +49.", "Band gap (r²SCAN+D4): none, so it is a metal. The density of states at the Fermi level, averaged over about 0.1 eV, is 0.41 per eV per atom."]}, "run_times": {"this_calculation": ["r²SCAN+D4 single point, 6 runs: from 3 s (3 atoms, 200 k-points, spin-polarised) to 8 s (6 atoms, 300 k-points, spin-polarised, light settings) on 4 vCPUs (AMD EPYC), summing to 28 s.", "r²SCAN+D4 single point, 2 runs (spin-polarised): 13 s (6 atoms, 2,250 k-points) and 15 s (12 atoms, 256 k-points, light settings) on 16 vCPUs (Intel Xeon).", "r²SCAN+D4 relaxation (3 atoms, 864 k-points, spin-polarised, 6 steps): 9 s on 4 vCPUs (AMD EPYC).", "r²SCAN+D4 relaxation, 2 runs (3 atoms, spin-polarised): 15 s (4,608 k-points, 4 steps) and 15 s (4,500 k-points, 5 steps) on 16 vCPUs.", "r²SCAN+D4 single point (6 atoms, 300 k-points, spin-polarised, light settings): 25 s on 4 vCPUs (AMD EPYC).", "r²SCAN+D4 single point with band energies (6 atoms, 2,250 k-points, bands at 205 k-points, spin-polarised): 13 s on 16 vCPUs (AMD EPYC).", "Together these used 23 vCPU-minutes."]}}